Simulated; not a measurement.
{"film": "amorphous In–Ga–Zn oxide (In:Ga:Zn = 2:3:1)", "defect": "one H in an oxygen vacancy", "series": "Single H atoms in oxygen vacancies in amorphous In–Ga–Zn oxide (In:Ga:Zn = 2:3:1), from site to site", "method": "Plane-wave PAW DFT in our DFT code, at the one k-point (¼, ¼, ¼) and at the film's own fixed lattice. r²SCAN found the structures, with the middle of a smooth cutoff at 330 eV in the searches and then at 540 eV. HSE06, DD-PBE0 and HISS are single points at those structures, at 510 eV. DD-PBE0 has 1/ε∞ = 0.282 of exact exchange, by the film's calculated ε∞, and HISS is a double range-separated hybrid. An even number of electrons was relaxed without spin, and then tested for a lower magnetic state in r²SCAN, but in the hybrids only at saddles with a narrow gap. \"HSE06, relaxed\" is no single point, but has each structure converged again in HSE06. At each charge DFT relaxed starting structures about the site, and for a full shell that stayed there a learned potential proposed more. The lowest form at the site was taken, which needn't be the lowest in the cell. Where hops were searched, it then settled, step by step, into any lower minimum that it reaches with its electrons kept, either over less than 0.2 eV or, if that minimum is no hop away, by a way no higher than its lowest hop. Values are for the settled form unless they say otherwise. Only forms with the H on metal were searched, and a hydroxyl beside trapped electrons may lie lower. Further electrons count as the defect's if a metal within 4.2 Å of the H has a good share of them, so their trap may be a new bond beside it. Some starts at −1 moved metals or an O by 1 to 3 Å to make room for one, and how fast such a form arises is unknown. The learned potential followed up only the first round of those starts, and only where that gave a new or lower form. A formation energy has the Fermi level at the conduction edge, counts O from ½O₂ and H from ½H₂ at rest, and has Kumagai and Oba's correction for a charge's images. A level (q/q′) is the Fermi level at which those charges tie. Levels are counted from the same method's conduction edge in the perfect cell, with its atoms at rest, so a negative one is in the gap and a positive one in the band. That edge is at Γ, from a 2×2×2 mesh. Electrons that spread over more than a quarter of the atoms are the band's, and give no value. Atoms' shares and charges, lengths and harmonic wavenumbers are r²SCAN's. A free energy adds the ideal gas and three modes for each atom that comes or goes, and no other change in the film's vibrations or edges. To see whether the glass itself had relaxed, each full shell's form was undone, with any missing O put back in the best of up to 25 holes. A form one hop away wasn't, and may include such a gain. It's the end of one of the lowest few hops, and others may end lower. In, Ga and Zn count as bonded to O within 2.65, 2.35 and 2.5 Å, and to H within 2.45, 2.2 and 2.25. A bond to O is broken or made if it passes that by 0.15 Å on both sides. Coordinates are in Å from the O, the vacant site, the H or the middle of two H.", "film's_making": "The film is modelled by 8 cubic, periodic and stoichiometric cells of 174 atoms, with no surface and no hydrogen of their own. A learned potential cooled each from a melt, at 10 K/ps from 1,900 to 700 K, at no pressure. r²SCAN relaxed the cells to zero pressure, though a cube keeps a shear stress of about 1 GPa, and aged them: it put a vacancy (neutral, and +2) or a proton at each O, or a hydride beside each metal atom, relaxed, undid that and relaxed again, and kept any form that was over 0.04 eV lower with no O–O or metal–metal bond. A wider search can still find lower ones. A sputtered or ALD film isn't made so, and its structure may differ.", "known_errors": "At 34 sites r²SCAN's search was repeated with twice the effort and another seed. Of their 60 forms, 49 kept their energy within 0.05 eV. Seven came out lower, by up to 0.4 eV (about 30% of r²SCAN's gap), and four higher, by up to 0.75. Forms in five compositions were relaxed again in cells eight times as large, in r²SCAN at the lower cutoff and with no new search. Some bare vacancies then gave their electrons to the band, and fell by 0.4 to 1.5 eV (30% of r²SCAN's gap or more), so the small cell can hold forms that a film wouldn't. They were all three neutral ones whose filled level lay within 0.3 eV of the conduction edge, three of 13 from there to 0.7, and seven of nine at +1 within 0.6, but none of 13 deeper forms. With electrons kept at the defect, 39 levels moved by 0.05 eV (root mean square; 4% of that gap), and 81 formation energies by 0.06, but 20 others, in which more than five atoms move over 0.5 Å, by 0.18 (15%). At the same structures, 16 r²SCAN levels differed in VASP by 0.04 eV, and 40 formation energies by 0.07 (root mean squares; 3 and 5% of the gap). From each method's conduction edge, 29 levels lay on average 0.57 eV higher in r²SCAN than in the RPA with G₀W₀'s edge, and 0.40 higher in HSE06 (19 and 14% of G₀W₀'s gap). DD-PBE0's and HISS's differed from the RPA's by 2 and 5% of it (root mean squares), though their gaps are 17% wider. Those tests were made before starts that rearrange the film were added at −1. With about twice the starts, that form's energy then stayed within 0.05 eV at 11 of 16 sites, fell at two, by up to 0.7 eV (about half of r²SCAN's gap), and rose at three, by up to 0.5. In cells eight times as large, 20 forms with two electrons trapped beside one H were relaxed again too. Five of the nine whose filled level lay over r²SCAN's conduction edge or within 0.3 eV of it gave them to the band, but none of 11 deeper ones. With their electrons kept, their levels moved by 0.05 eV (root mean square; 3% of r²SCAN's gap). ", "lab_check": "We found no measured thermodynamic level or formation energy of this defect in an amorphous film, so those and their trends with composition are unchecked. In crystalline ZnO, r²SCAN makes H on an O site a shallow donor, as is observed. Five of hydrogen's harmonic wavenumbers in crystalline ZnO and In₂O₃ were 5.3% from measured ones in r²SCAN (root mean square, with the stretches' anharmonicity taken out), which just misses our bar of 5%. This defect's two were 8% low and 5% high. HSE06's gap of amorphous InGaZnO₄ is 21% under measured ones, and DD-PBE0's and HISS's are 8 to 9% over.", "cell": {"atoms": "In24 Ga36 Zn12 O102", "side_Å": 12.98, "film's_density_g/cm³": 5.81}, "site": "cell 2, site 158 (In2Ga), an O that was chosen at random, apart from its cell's others, but its defect then led to a lower form of the cell, in which it needn't be a typical one", "that_O_in_the_perfect_film": {"its_metals_(and_how_many_O_each_has)": "Ga at 1.81 Å (4 O), In at 2.07 Å (6 O), In at 2.13 Å (5 O)", "Bader_charge_e": -1.27, "electron's_potential_energy_over_the_mean_at_O_eV": 0.46, "atoms_within_3.5_Å_xyz": "O 0.00 0.00 0.00; Ga -1.21 1.30 -0.35; In 1.93 0.13 -0.72; In 0.06 -0.32 2.11; O 2.07 -0.63 1.39; O -2.61 0.12 0.11; O -0.60 2.88 0.27; O -1.76 1.13 -2.11; O 1.25 -1.18 -2.45; O 0.92 1.67 2.39; O -1.82 0.01 2.92"}, "cell's_gap_eV": {"r²SCAN": 1.61, "HSE06": 2.69, "DD-PBE0": 3.7, "HISS": 3.66, "HSE06, relaxed": 2.76}, "calculated_static_permittivity_in_the_correction": 12.9, "charges": [{"charge": "+1", "starting_structures": "26", "hydrogen_is": "H on metal", "hydrogen": [{"nearest_O_Å": 2.531, "its_metals": "Ga at 1.60 Å (3 O), In at 1.89 Å (5 O)", "Bader_charge_e": -0.44}], "from_the_chosen_site_Å": 0.44, "film's_change": {"furthest_move": "In by 1.30 Å", "move_over_0.5_Å": "1 In", "bonds_made": "2 In–O"}, "atoms_within_3.5_Å_xyz": "H 0.00 0.00 0.00; Ga -1.21 1.05 -0.01; In 1.85 -0.03 -0.41; O 1.80 -0.73 1.62; O -2.58 -0.12 0.51; O 1.12 -1.34 -2.05; O -1.85 0.91 -1.76; O -0.66 2.64 0.62; O 2.34 1.58 -1.58; O 0.89 1.61 2.76", "H's_wavenumbers_cm⁻¹": [1950, 831, 592], "formation_energy_eV": {"r²SCAN": 2.5, "HSE06": 2.55, "DD-PBE0": 2.99, "HISS": 3.09, "HSE06, relaxed": 2.59}, "of_which_the_images'_correction_in_r²SCAN_eV": 0.1, "to_add_for_a_free_energy_eV": {"for its O, against 0.2 bar of O₂": {"100 °C": -0.4}, "for its H, against 0.05 bar of H₂": {"100 °C": 0.32}, "note": "Those two gases can't be in equilibrium together. In H₂, water sets a far lower potential for O, which wasn't calculated."}}, {"charge": "0", "starting_structures": "8, of which 6 gave electrons to the conduction band", "hydrogen_is": "H on metal", "hydrogen": [{"nearest_O_Å": 2.421, "its_metals": "Zn at 1.73 Å (4 O), In at 1.84 Å (5 O)", "Bader_charge_e": -0.4}], "trapped_electrons": {"of_the_highest_filled_level": "Ga with 3 O has 21% (and gains 0.38 e), In with 5 O has 18% (and gains 0.33 e)", "closest_of_those_metals": "Ga–In at 2.97 Å, against 3.37 in the perfect film"}, "from_the_chosen_site_Å": 2.29, "film's_change": {"furthest_move": "In by 1.21 Å", "move_over_0.5_Å": "1 In", "bonds_made": "2 In–O"}, "trapped_electrons'_Kohn–Sham_level_eV": {"r²SCAN": -0.45, "HSE06": -1.09, "DD-PBE0": -2.02, "HISS": -1.75, "HSE06, relaxed": -1.06}, "formation_energy_eV": {"r²SCAN": 4.19, "HSE06": 4.11, "DD-PBE0": 4.14, "HISS": 4.38, "HSE06, relaxed": 4.1}}, {"charge": "−1", "starting_structures": "64, of which 30 gave electrons to the conduction band, 2 trapped their charge elsewhere in the film and 4 went to another place or bonding", "hydrogen_is": "H on metal", "hydrogen": [{"nearest_O_Å": 2.637, "its_metals": "Ga at 1.59 Å (3 O), In at 1.86 Å (5 O)", "Bader_charge_e": -0.47}], "trapped_electrons": {"of_the_highest_filled_level": "In with 3 O has 37% (and gains 0.95 e)"}, "from_the_chosen_site_Å": 0.78, "film's_change": {"furthest_move": "In by 1.53 Å", "move_over_0.5_Å": "1 In, 1 Zn, 2 Ga and 1 O", "bonds_broken": "3 In–O, 1 Ga–O and 1 Zn–O", "bonds_made": "3 In–O, 2 Ga–O and 2 Zn–O"}, "atoms_within_3.5_Å_xyz": "H 0.00 0.00 0.00; Ga -1.28 0.92 0.22; In 1.83 -0.27 -0.24; O -2.45 -0.42 0.89; O 1.71 -1.06 1.72; O -2.10 0.74 -1.42; O 1.06 -1.57 -1.88; O -0.81 2.51 0.87; In -1.11 -1.87 2.10; O 2.37 1.30 -1.44; O 0.47 1.28 3.10; O 3.06 1.07 1.12", "H's_wavenumbers_cm⁻¹": [2078, 693, 546], "trapped_electrons'_Kohn–Sham_level_eV": {"r²SCAN": -0.17, "HSE06": -0.66, "DD-PBE0": -1.5, "HISS": -1.04, "HSE06, relaxed": -0.82}, "formation_energy_eV": {"r²SCAN": 3.66, "HSE06": 3.33, "DD-PBE0": 3.01, "HISS": 3.52, "HSE06, relaxed": 3.28}, "of_which_the_images'_correction_in_r²SCAN_eV": 0.04, "to_add_for_a_free_energy_eV": {"for its O, against 0.2 bar of O₂": {"100 °C": -0.4}, "for its H, against 0.05 bar of H₂": {"100 °C": 0.32}, "note": "Those two gases can't be in equilibrium together. In H₂, water sets a far lower potential for O, which wasn't calculated."}}], "level_(+1/−1)_from_the_conduction_edge_eV": {"r²SCAN": 0.58, "HSE06": 0.39, "DD-PBE0": 0.01, "HISS": 0.22, "HSE06, relaxed": 0.35}, "stable_charge_at_the_conduction_edge,_before_any_hop": {"r²SCAN": "+1", "HSE06": "+1", "DD-PBE0": "+1", "HISS": "+1", "HSE06, relaxed": "+1"}, "those_methods_agree_on_it": true, "notes": ["Adding this defect and undoing it lowered the cell by 0.52 eV in r²SCAN, so the search began again from the lower cell, in which the chosen O may have moved, and all values are counted from that.", "At charge 0, in r²SCAN, the highest filled level lies over the conduction edge or within 0.6 eV of it, so in a larger cell the band may take its electrons.", "At charge 0, the program warns of unconfirmed_state in HSE06 and DD-PBE0.", "At charge −1, in r²SCAN, the highest filled level lies over the conduction edge or within 0.3 eV of it, so in a larger cell the band may take its electrons.", "At charge −1, the film doesn't go back once the defect is undone, but in r²SCAN stays 0.24 eV over where it began."], "note_on_the_runs": "A run of rough relaxations has up to four, with the time of all and the steps of the longest.", "run_times": ["rough r²SCAN relaxations of a search, in our DFT code, 83 runs (174 atoms): 63 to 2,217 s each on 4 vCPUs (AMD EPYC, Intel Xeon).", "relaxations with a learned potential, and not DFT, 6 runs (174 atoms): 6 to 8 s each on one shared H100.", "r²SCAN relaxation and single point, in our DFT code, 3 runs (174 atoms): 306 to 1,575 s each on 8 vCPUs (Intel Xeon).", "rough r²SCAN relaxations of a search, in our DFT code, 36 runs (174 atoms): 8 to 59 s each on one H100.", "r²SCAN relaxation and single point, in our DFT code, 4 runs (174 atoms): 13 to 15 s each on one H100.", "single points in HSE06, DD-PBE0, HISS, with the search for lower states, in our DFT code, 4 runs (174 atoms): 40 to 214 s each on one H100.", "HSE06 relaxation and single point, in our DFT code, 4 runs (174 atoms): 24 to 71 s each on one H100.", "r²SCAN force constants by finite differences, in our DFT code, 3 runs (174 atoms): 353 to 455 s each on 8 vCPUs (AMD EPYC 9755).", "the molecule O₂ in each method, in our DFT code (2 atoms): 42 s on one H200.", "the molecule H₂ in each method, in our DFT code (2 atoms): 59 s on one H200.", "single points in r²SCAN, HSE06, DD-PBE0, HISS, with the search for lower states, in our DFT code (174 atoms): 151 s on one H100.", "single points in HSE06, with the search for lower states, in our DFT code (174 atoms): 46 s on one H100."]}